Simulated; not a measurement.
{"step": "Al(N(CH3)2)I* → AlI* + N(CH3)2*", "face": "η₂-CuAl(001)", "about": "Part of a network of reactions for the thermal atomic layer deposition of CuAl on itself. The slab was cut from the crystal at rev-vdW-DF2's lattice (a = 12.064, b = 4.085, c = 6.914 Å), and is 11.3 Å thick, with its lowest 70% of atoms held and Al and Cu outermost. That cell is monoclinic, with β = 124.9°. In rev-vdW-DF2 it had the lowest surface energy of 43 endings of 6 low-index faces that aren't polar, each in its smallest cell, at chemical potentials midway between those of the film's equilibria with its two neighbouring solids. In rev-vdW-DF2's tests of this slab with Cl, CO and an adatom, a finer k-mesh than the energies' moved an energy of adsorption by up to 0.02 eV (1.6%), a wider cell (where the site was the same) by 0.01 eV (1.1%), and more held layers by 0.05 eV (3.6%), where the percentages are of those energies' mean size. The film is taken to be this form of the crystal, though it may grow in another, or be amorphous.", "method": "Plane-wave PAW DFT in our DFT code. rev-vdW-DF2 made the structures and vibrations, from starts that learned potentials proposed, and r²SCAN+rVV10, optB88-vdW and RPBE are single points on those structures. optB88-vdW is close kin to rev-vdW-DF2, so their agreement shows little, and RPBE has no dispersion, so it binds large fragments too weakly. A star marks what is adsorbed. Each fragment is alone in its cell on a clean face, where a film that grows is crowded and rough. Energies are electronic, with no zero-point energy unless they say so. The slab is Al60Cu55, with its lowest 80 atoms held, in a cell of 1.23 nm² by 27.5 Å, with a dipole correction. Its k-mesh is 2×2 shifted for structures and 3×3 shifted for energies, which are extrapolated from a Gaussian smearing of 0.2 eV. Each energy had a search for lower electronic states. rev-vdW-DF2's also tested for a magnet, and the other methods have spin only where it found one. Wavenumbers are with the slab held still, so by the reduced mass the stretch of a bond to one of its atoms is too low, by up to about half where that atom is much the lighter. Reactants and products are each at their lowest found, and apart, from runs that aren't among those timed here. Atoms count as bonded within 1.22 times the sum of their covalent radii plus 0.1 Å, and hollows of different stacking aren't told apart.", "search": "The learned potential PET-MAD began 18 scans and 40 guesses with the bonds half made, and refined the lowest, which it also tried at 24 other places. Another learned potential climbed from 32 copies of the lowest tops. DFT tried 4 of the lowest paths, and a lower one may exist. Moves between sites and conformers are taken to be faster than the step. One calculator jumped between all these structures, which is the likely cause of any warning on its trajectory's energy.", "known_errors": ["Against 15 barriers of small molecules on Ru, Rh, Ir and NiAl, derived from measurements (three are those of functionals that match molecular beams, one of them RPBE), the mean absolute error was 0.41 eV (46% of the mean size) in rev-vdW-DF2, 0.50 (55%) in r²SCAN+rVV10, 0.35 (39%) in optB88-vdW and 0.16 (18%) in RPBE. On average rev-vdW-DF2 put the 7 from the gas 0.56 eV (77%) too low, the 5 splittings on the surface 0.29 eV (31%) too low and the 3 recombinations 0.28 eV (22%) too high. In rev-vdW-DF2, 29 differences between them of over 0.2 eV (0.87 on average) were 58% off, and 86% had the right sign. So rev-vdW-DF2 missed our pass mark (0.2 eV and 25%, with differences under 50% off and 85% right in sign). RPBE met it. Trends between faces are barely tested. No measured case had a halogen, a precursor or a large ligand, or was on Mo or a silicide.", "In all 26 whole reactions that were checked against tabulated enthalpies (of metal halides, carbonyls and RuO₄), all four methods put the way from the gaseous precursor to the film too far uphill, by a mean 1.6 to 1.9 eV a molecule (47% to 57% of the mean size). Their spread doesn't show this error, and how it's shared among the steps is unknown.", "A random 162 steps were searched again on PET-MAD alone, about three times as hard and from another seed. In rev-vdW-DF2 its top was over 0.1 eV lower (about 14% of a typical barrier) in 24, and that much higher in 11. Only 10 of the lower ones were converged saddles that lead to the products, and those were at most 0.5 eV lower.", "As a test of the program alone, VASP made r²SCAN+rVV10 single points on the same structures for 1099 steps of smaller fragments without spin. Its barriers differed from our DFT code's by a mean 0.004 eV (0.6% of their mean size), and by at most 0.03."], "outcome": "The top is a saddle that was converged on DFT's forces, with a negative curvature along its mode. DFT relaxations from its two sides gave the structures before and after it. Those could stop at 0.05 eV/Å, so either may be a shelf and no true minimum.", "reaction_energy_eV": {"rev-vdW-DF2": 0.5, "r²SCAN+rVV10": 0.75, "optB88-vdW": 0.48, "RPBE": 0.52, "range": "0.27 eV, 48% of their mean size (0.27 eV without RPBE)", "signs": "agree"}, "in_rev-vdW-DF2": {"apart": {"Al(N(CH3)2)I*": "Al to 3 Al and 2 Cu; N to 1 Al", "AlI*": "Al to 3 Al and 2 Cu; I to 1 Al", "N(CH3)2*": "N to 2 Al"}, "along_the_path": {"before": {"eV_against_the_top_on_the_structures_mesh": -1.2, "parting_Al1–N6_Å": 1.94, "bonded": "Al to 3 Al and 2 Cu; N to 1 Al; I to 1 Al"}, "top": {"eV_against_the_top_on_the_structures_mesh": 0.0, "parting_Al1–N6_Å": 3.27, "bonded": "Al to 2 Al; N to 1 Al"}, "after": {"eV_against_the_top_on_the_structures_mesh": -0.31, "parting_Al1–N6_Å": 4.53, "bonded": "Al to 3 Al and 1 Cu; N to 1 Al"}}, "at_the_top": {"bonds_to_the_slab_Å": {"Al1–Al(s)": [2.56, 2.57], "N6–Al(s)": [1.86]}, "own_bonds_Å": {"C2–N6": 1.46, "N6–C7": 1.45, "Al1–I11": 2.54}, "bader_charge_e": "not given, as its basins were doubtful", "work_function_eV": {"clean": 4.09, "with_it": 4.65}, "largest_move_of_a_slab_atom_Å": 0.59, "wavenumbers_cm-1": "106i 17 20 67 78 80 94 152 214 226 232 263 276 359 495 928 1033 1067 1107 1129 1213 1382 1403 1408 1418 1435 1452 2845 2849 2901 2907 2937 2950", "structure_Å": "Al1 0.00 0.00 1.83; C2 -1.00 3.28 3.01; H3 -0.08 3.58 2.48; H4 -1.44 4.20 3.47; H5 -0.71 2.61 3.84; N6 -1.93 2.62 2.10; C7 -3.11 2.17 2.83; H8 -2.82 1.52 3.68; H9 -3.71 3.01 3.23; H10 -3.76 1.57 2.17; I11 -0.04 -0.90 4.21; Al(s) 1.55 1.20 0.18; Al(s) -1.86 -0.38 0.11; Al(s) -1.95 3.13 0.31"}}, "run_times": ["a search for a fragment's poses with the learned potential PET-MAD (126 atoms): 876 s on 16 vCPUs (AMD EPYC).", "a search for a step's saddles with the learned potential PET-MAD (126 atoms): 1,244 s on 16 vCPUs (AMD EPYC).", "rev-vdW-DF2 search for a saddle and its ends in our DFT code, with the learned potential PET-MAD choosing the steps, 2 runs (126 atoms): 1,665 to 5,410 s each on 16 vCPUs (Intel Xeon).", "rev-vdW-DF2 relaxation of a slab in our DFT code (115 atoms): 109 s on 16 vCPUs (Intel Xeon).", "rev-vdW-DF2 single point on a slab in our DFT code, with a search for lower electronic states, 3 runs (115 to 126 atoms): 61 to 696 s each on 16 vCPUs (Intel Xeon).", "r²SCAN+rVV10 single point on a slab in our DFT code, with a search for lower electronic states, 2 runs (115 to 126 atoms): 171 to 263 s each on 16 vCPUs (AMD EPYC).", "optB88-vdW single point on a slab in our DFT code, with a search for lower electronic states, 2 runs (115 to 126 atoms): 91 to 266 s each on 16 vCPUs (AMD EPYC, Intel Xeon).", "RPBE single point on a slab in our DFT code, with a search for lower electronic states, 2 runs (115 to 126 atoms): 43 to 82 s each on 16 vCPUs (AMD EPYC).", "searches for saddles and their ends with a learned potential, and not DFT (126 atoms): 16 s on one shared H100.", "rev-vdW-DF2 force constants of an adsorbate by finite differences in our DFT code, 2 runs (126 atoms): 1,147 to 1,176 s each on 16 vCPUs (AMD EPYC, Intel Xeon)."]}